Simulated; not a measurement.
{"film": "amorphous Si₄O₅N₂", "guest": "Nb", "method": "Plane-wave PAW DFT in our DFT code, at Γ, in fixed periodic cells with one added atom of the guest. Many starts were proposed by a learned potential, and r²SCAN found every structure here, with a cutoff of 330 eV, coarse grids and a held total spin. Energies are single points at those structures, with a free spin and the program's search for lower electronic states, in r²SCAN, r²SCAN+rVV10 and PBEsol at 570 eV, and in HSE06 and DD-PBE0 at 510 eV. (The cutoffs are smooth, and the program's warnings quote their upper ends, 10% higher.) Another method may prefer another site, spin or path than r²SCAN's. DD-PBE0 is PBE0 with 1/ε∞ of exact exchange, here 0.39. A full shell with a wide gap was tested for a magnetic state only in r²SCAN. There is no spin–orbit coupling, and no thermal or zero-point term. A cell's highest filled and lowest empty Kohn–Sham levels are given where they lie at the guest, shifted for its images, which can put them outside the gap.", "cells": "The film is modelled by 6 periodic cells, with no surface, which were chosen from 32 for a low energy, a wide gap and few dangling bonds. First learned NEP potentials quenched them from the melt at a median rate of about 4 K/ps and a chosen density, with springs against gas molecules, and the learned PET-MAD-S 1.6 annealed those. r²SCAN, in an earlier build of our DFT code, then aged each by keeping whichever of over 100 local disturbances lowered it, and r²SCAN+rVV10 relaxed it to zero stress. This record uses 2 of them.", "check_against_measurements": "We found no measured energy of solution or charge level to check these against. Ten ions' bonds in silica, two silicate glasses and As₂Se₃ were a mean of 3.7% from those in X-ray absorption, and mostly too long, which missed our mark of 3%. The measured ions have compensating charges nearby, which these lack, and six are in a glass of another composition.", "known_errors": "Cells scatter by a median 0.14 eV, and in 10 trials another seed's first search moved the stablest energy by a mean of 0.15 eV (each about 6% of a typical one), and at worst by 0.65 eV. In cells four times as large, 9 energies at charge +1 moved by a mean of 0.02 eV (about 1%), 16 at +2 by 0.10 eV (2%), and 10 at higher charges by 0.25 eV (5%), and at worst by 0.53 eV. About a tenth of charged sites have a potential that is centred away from the guest, and can be further off. VASP's r²SCAN, at the same structures, differed from 21 energies of solution by a mean of 0.04 eV (1.5%). A search twice as hard found a site over 0.1 eV lower for 16 of 81 charges, and ended that much higher for 3. Real films have rarer and deeper sites, and other defects, than a few small cells do, and their density may differ.", "film_alone": {"atoms_in_a_cell": {"N": 20, "O": 50, "Si": 40}, "density_g_per_cm3": 2.5, "r²SCAN_permittivity_at_Γ_as_a_median_of_three_cells": {"static": 4.71, "optical": 2.55}, "gap_at_Γ_eV": {"r²SCAN": 4.7, "r²SCAN+rVV10": 4.6, "PBEsol": 4.09, "HSE06": 5.65, "DD-PBE0": 7.7}}, "definitions": "An energy of solution is that of moving one atom from its own crystal (bcc Nb, relaxed in each semilocal method on a dense mesh), or from the vacuum, to the lowest site found in a cell. Any electrons go to or from the middle of that method's gap. A real contact sets another Fermi level, and each eV higher adds the charge × 1 eV, so a negative energy needn't mean that the metal dissolves. A charge is the whole cell's, and needn't be the guest's oxidation state. Its images are corrected by Kumagai and Oba's scheme. Charges from 0 to +3 were tried. A learned potential relaxed over 100 starts in a cell, in its voids and its bonds, and at each charge r²SCAN relaxed the lowest few and some others. The guest replaces no atom, so a slow reaction with the film could end lower. A charge has values only if r²SCAN leaves no loose electron, hole or spin in the film in at least half of the cells, though the film's own bonds may take up or give a pair of electrons. A level under 0 or over the gap lies in a band. Two of the film's atoms count as bonded up to 0.33 Å over their covalent radii's sum, unless both are Si, Ge, B or P and they share two or more N, O or C neighbours. A bond is listed as broken or made only if their distance also changes by over 0.5 Å, and a metal's contacts with metals, Si or Ge aren't listed.", "stablest_charge_at_mid-gap": {"r²SCAN": "0", "r²SCAN+rVV10": "0", "PBEsol": "0", "HSE06": "0", "DD-PBE0": "0"}, "its_mean_energy_of_solution_eV": {"from_its_crystal": {"r²SCAN": 2.17, "r²SCAN+rVV10": 2.11, "PBEsol": 2.79}, "from_the_free_atom": {"r²SCAN": -4.25, "r²SCAN+rVV10": -4.65, "PBEsol": -4.92, "HSE06": -4.0, "DD-PBE0": -3.9}}, "references'_moments_μB": {"the_free_atom": 5.0}, "mean_charge_levels_over_the_valence_edge_eV": {"r²SCAN": {"+3/+2": -0.05, "+2/+1": 1.44, "+1/0": 2.16}, "r²SCAN+rVV10": {"+3/+2": -0.04, "+2/+1": 1.43, "+1/0": 2.19}, "PBEsol": {"+3/+2": 0.03, "+2/+1": 1.08, "+1/0": 2.01}, "HSE06": {"+3/+2": 0.52, "+2/+1": 2.09, "+1/0": 2.75}, "DD-PBE0": {"+3/+2": 1.46, "+2/+1": 3.31, "+1/0": 3.81}}, "methods_agree_on": {"the_stablest_charge": true, "the_sign_from_its_crystal": true, "the_sign_from_the_free_atom": true}, "by_charge": {"0": {"mean_from_its_crystal_eV": {"r²SCAN": 2.17, "r²SCAN+rVV10": 2.11, "PBEsol": 2.79}, "mean_from_the_free_atom_eV": {"r²SCAN": -4.25, "r²SCAN+rVV10": -4.65, "PBEsol": -4.92, "HSE06": -4.0, "DD-PBE0": -3.9}, "r²SCAN_lowest_sites": {"cell 1": {"from_its_crystal_eV": 3.11, "film's_bonds_changed": {"broken": {"Si–N": 1}}, "neighbours_Å": "N 2.10, Si 2.53, N 2.58", "guest's_Bader_charge_e": 1.06, "cell's_moment_μB": 3.0, "guest's_Hirshfeld_moment_μB": 2.54, "highest_filled_level": {"over_the_film's_valence_edge_eV": 2.89, "share_on_the_guest": 0.7}, "lowest_empty_level": {"over_the_film's_valence_edge_eV": 4.14, "share_on_the_guest": 0.75}, "atoms_within_3.6_Å_of_the_guest_xyz": "N -1.10 0.56 1.69; Si -2.01 -1.53 0.09; N -0.28 -0.50 -2.51; O 2.29 -0.90 -1.56; Si 1.20 -1.50 -2.63; Si -2.81 0.39 1.80; O -3.31 -0.53 0.54; Si -1.11 0.05 3.33; Si -1.16 -2.07 -2.62; N -2.36 -2.27 -1.46"}, "cell 2": {"from_its_crystal_eV": 1.23, "film's_bonds_changed": {"broken": {"Si–N": 1, "Si–O": 2}, "made": {"Si–O": 1}}, "neighbours_Å": "O 1.86, N 2.08, O 2.42, Si 2.55, Si 2.68", "guest's_Bader_charge_e": 1.72, "cell's_moment_μB": 1.0, "guest's_Hirshfeld_moment_μB": 0.84, "highest_filled_level": {"over_the_film's_valence_edge_eV": 0.93, "share_on_the_guest": 0.71}, "lowest_empty_level": {"over_the_film's_valence_edge_eV": 2.64, "share_on_the_guest": 0.67}, "atoms_within_3.6_Å_of_the_guest_xyz": "O -1.71 -0.38 0.63; N 0.46 1.56 -1.29; O 2.04 1.08 0.73; Si -1.53 -1.37 -1.51; Si 0.95 -2.26 1.08; Si 1.71 2.28 -0.37; O -1.20 -2.78 -0.65; O -0.41 -0.13 3.11; O -0.29 -2.52 2.17; O -0.29 2.28 2.48; Si -3.00 -0.19 1.56; Si -0.35 2.29 -2.63; O -1.48 3.17 0.35"}}}, "+1": {"mean_from_its_crystal_eV": {"r²SCAN": 2.36, "r²SCAN+rVV10": 2.22, "PBEsol": 2.82}, "mean_from_the_free_atom_eV": {"r²SCAN": -4.06, "r²SCAN+rVV10": -4.54, "PBEsol": -4.89, "HSE06": -3.92, "DD-PBE0": -3.87}, "r²SCAN_lowest_sites": {"cell 1": {"from_its_crystal_eV": 2.97, "charge_correction_in_that_eV": 0.39, "film's_bonds_changed": {"broken": {"Si–N": 1}}, "neighbours_Å": "N 2.11, O 2.25, O 2.33, Si 2.54, N 2.74", "guest's_Bader_charge_e": 1.38, "cell's_moment_μB": 2.0, "guest's_Hirshfeld_moment_μB": 1.74, "highest_filled_level": {"over_the_film's_valence_edge_eV": 1.17, "share_on_the_guest": 0.78}, "lowest_empty_level": {"over_the_film's_valence_edge_eV": 3.07, "share_on_the_guest": 0.7}, "atoms_within_3.6_Å_of_the_guest_xyz": "N 0.16 -2.02 0.57; O -1.82 1.18 -0.61; O 0.85 -0.24 2.15; Si -1.97 -0.93 1.31; N -0.23 0.84 -2.60; Si 0.14 -1.76 2.28; Si -1.94 1.11 -2.29; Si -1.09 -3.03 -0.08; O -2.44 -2.13 0.26; Si -3.20 1.14 0.35; O -3.11 0.19 1.63; N -1.46 -1.49 2.86"}, "cell 2": {"from_its_crystal_eV": 1.75, "charge_correction_in_that_eV": 0.34, "film's_bonds_changed": {"broken": {"Si–N": 3, "Si–O": 1}, "made": {"Si–N": 1, "Si–O": 2}}, "neighbours_Å": "N 2.08, N 2.21, Si 2.46, O 2.48, N 2.57", "guest's_Bader_charge_e": 1.54, "cell's_moment_μB": 2.0, "guest's_Hirshfeld_moment_μB": 1.55, "highest_filled_level": {"over_the_film's_valence_edge_eV": 1.05, "share_on_the_guest": 0.67}, "lowest_empty_level": {"over_the_film's_valence_edge_eV": 2.76, "share_on_the_guest": 0.64}, "atoms_within_3.6_Å_of_the_guest_xyz": "N 1.00 -1.78 0.39; N -2.08 0.71 0.26; Si 1.38 0.82 1.87; O 0.96 0.35 -2.26; N 0.06 2.38 -0.97; O -0.04 0.62 2.75; Si -0.09 1.64 -2.50; Si -2.73 0.72 -1.29; Si 1.91 -2.29 -1.00; O -1.66 1.13 -2.47; Si 1.31 3.07 0.11; O -1.41 -1.89 -2.40; N 2.00 2.44 1.58"}}}, "+2": {"mean_from_its_crystal_eV": {"r²SCAN": 3.27, "r²SCAN+rVV10": 3.09, "PBEsol": 3.79}, "mean_from_the_free_atom_eV": {"r²SCAN": -3.15, "r²SCAN+rVV10": -3.67, "PBEsol": -3.92, "HSE06": -3.19, "DD-PBE0": -3.33}, "r²SCAN_lowest_sites": {"cell 1": {"from_its_crystal_eV": 3.48, "charge_correction_in_that_eV": 1.28, "film's_bonds_changed": {"broken": {"Si–N": 1}, "made": {"Si–O": 1}}, "neighbours_Å": "N 2.12, O 2.24, O 2.47, N 2.51", "guest's_Bader_charge_e": 1.45, "cell's_moment_μB": 3.0, "guest's_Hirshfeld_moment_μB": 2.57, "highest_filled_level": {"over_the_film's_valence_edge_eV": 0.82, "share_on_the_guest": 0.79}, "lowest_empty_level": {"over_the_film's_valence_edge_eV": 2.77, "share_on_the_guest": 0.66}, "atoms_within_3.6_Å_of_the_guest_xyz": "N -0.19 -1.96 0.78; O -1.95 1.04 -0.36; O 0.45 -0.19 2.42; N -0.40 0.75 -2.36; Si -0.13 -1.75 2.48; Si -2.12 1.03 -2.04; Si -1.29 -3.10 0.18; N 0.73 -2.09 -2.61; Si 0.03 -0.72 -3.34; Si -3.28 0.97 0.62; O 2.96 1.58 0.95; O -3.05 -0.03 1.84"}, "cell 2": {"from_its_crystal_eV": 3.06, "charge_correction_in_that_eV": 1.34, "film's_bonds_changed": {"broken": {"Si–N": 3, "Si–O": 1}, "made": {"Si–N": 1, "Si–O": 2}}, "neighbours_Å": "N 1.94, N 2.14, O 2.38, Si 2.57, N 2.68", "guest's_Bader_charge_e": 1.82, "cell's_moment_μB": 1.0, "guest's_Hirshfeld_moment_μB": 0.85, "highest_filled_level": {"over_the_film's_valence_edge_eV": -0.6, "share_on_the_guest": 0.71}, "lowest_empty_level": {"over_the_film's_valence_edge_eV": 0.75, "share_on_the_guest": 0.62}, "atoms_within_3.6_Å_of_the_guest_xyz": "N 1.01 -1.58 0.52; N -1.96 0.74 0.44; O 1.05 0.51 -2.08; Si 1.32 0.93 2.00; N 0.12 2.55 -0.83; O -1.52 1.17 -2.22; Si 0.00 1.81 -2.36; Si -2.68 0.82 -1.12; Si 1.98 -2.15 -0.91; O 0.04 0.86 3.01; O -1.36 -1.78 -2.27; O 1.10 -2.44 -2.22; Si 1.37 3.26 0.21"}}}, "+3": {"mean_from_its_crystal_eV": {"r²SCAN": 5.66, "r²SCAN+rVV10": 5.43, "PBEsol": 5.8}, "mean_from_the_free_atom_eV": {"r²SCAN": -0.76, "r²SCAN+rVV10": -1.33, "PBEsol": -1.9, "HSE06": -0.89, "DD-PBE0": -0.94}, "r²SCAN_lowest_sites": {"cell 1": {"from_its_crystal_eV": 5.56, "charge_correction_in_that_eV": 2.92, "film's_bonds_changed": {"broken": {"Si–N": 1}, "made": {"Si–O": 1}}, "neighbours_Å": "N 1.99, O 2.13, O 2.39, N 2.48", "guest's_Bader_charge_e": 1.91, "cell's_moment_μB": 2.0, "guest's_Hirshfeld_moment_μB": 1.8, "highest_filled_level": {"over_the_film's_valence_edge_eV": -1.33, "share_on_the_guest": 0.72}, "lowest_empty_level": {"over_the_film's_valence_edge_eV": -0.05, "share_on_the_guest": 0.72}, "atoms_within_3.6_Å_of_the_guest_xyz": "N -0.35 -1.84 0.65; O -1.94 0.81 -0.36; O 0.41 -0.23 2.34; N -0.40 0.66 -2.36; Si -0.22 -1.77 2.43; Si -2.13 0.92 -2.09; O 2.90 1.50 0.84; Si -1.37 -3.14 0.07; N 0.71 -2.16 -2.65; Si -3.34 0.86 0.57; Si 0.01 -0.81 -3.40"}, "cell 2": {"from_its_crystal_eV": 5.77, "charge_correction_in_that_eV": 2.97, "film's_bonds_changed": {"broken": {"Si–N": 3, "Si–O": 1}, "made": {"Si–N": 1, "Si–O": 2}}, "neighbours_Å": "N 1.95, N 2.05, O 2.39, N 2.47, O 2.48, Si 2.53", "guest's_Bader_charge_e": 2.02, "cell's_moment_μB": 0, "lowest_empty_level": {"over_the_film's_valence_edge_eV": -0.68, "share_on_the_guest": 0.62}, "atoms_within_3.6_Å_of_the_guest_xyz": "N 0.97 -1.64 0.41; N -1.97 0.51 0.29; O 1.04 0.26 -2.14; N 0.19 2.29 -0.91; O -0.07 0.45 2.44; Si 1.48 0.79 1.89; O -1.50 0.99 -2.34; Si 0.03 1.59 -2.50; Si -2.69 0.60 -1.29; Si 1.96 -2.28 -1.01; O -1.35 -1.96 -2.41; Si 1.43 3.10 0.10; N 2.08 2.36 1.55"}}}}, "doubts": ["Some of these results are doubtful; see the notes after them."], "notes_on_the_results": {"doubts": ["No lower charge than the stablest was tried.", "At charge +3, the cells' sites rank quite differently in DD-PBE0 than in r²SCAN, so the mean there is probably too high, and its levels unsure."]}, "run_times": ["the guest's starting places, by geometry alone, 2 runs: 9 to 11 s each on 4 vCPUs (AMD EPYC 9755).", "relaxations with a learned potential, and not DFT, 16 runs (111 atoms): 4 to 21 s each on one shared H100.", "relaxations at each charge, in r²SCAN at the searches' cutoff, in our DFT code, 2 runs (111 atoms): 201 to 204 s each on one H100.", "single points in r²SCAN, then r²SCAN+rVV10, then PBEsol, with the search for lower states, in our DFT code, 10 runs (110 to 111 atoms): 59 to 326 s each on 8 vCPUs (AMD EPYC, AMD EPYC 9755).", "single points in HSE06, then DD-PBE0, with the search for lower states, in our DFT code, 2 runs (110 atoms): 13 s each on one H200.", "relaxations of the film with the guest taken out, in r²SCAN at the searches' cutoff, in our DFT code, 2 runs (110 atoms): 243 to 498 s each on 4 vCPUs (AMD EPYC 9755).", "single points in HSE06, then DD-PBE0, with the search for lower states, in our DFT code, 8 runs (111 atoms): 30 to 50 s each on one H100.", "relaxations at each charge, in r²SCAN at the searches' cutoff, in our DFT code (111 atoms): 2,320 s on 4 vCPUs (AMD EPYC 9755).", "single points in r²SCAN, with the search for lower states, in our DFT code (110 atoms): 216 s on 8 vCPUs (AMD EPYC 9755).", "the free atom in r²SCAN, in our DFT code (1 atoms): 62 s on 8 vCPUs (AMD EPYC).", "the free atom in r²SCAN+rVV10, in our DFT code (1 atoms): 88 s on 8 vCPUs (AMD EPYC).", "the free atom in PBEsol, in our DFT code (1 atoms): 135 s on 8 vCPUs (AMD EPYC).", "the free atom in HSE06, in our DFT code (1 atoms): 79 s on 8 vCPUs (AMD EPYC).", "the free atom in DD-PBE0, in our DFT code (1 atoms): 150 s on 8 vCPUs (AMD EPYC 9755).", "the guest's own crystal, relaxed in r²SCAN, in our DFT code (1 atoms): 11 s on 8 vCPUs (AMD EPYC).", "the guest's own crystal, relaxed in r²SCAN+rVV10, in our DFT code (1 atoms): 13 s on 8 vCPUs (AMD EPYC).", "the guest's own crystal, relaxed in PBEsol, in our DFT code (1 atoms): 10 s on 8 vCPUs (AMD EPYC)."]}